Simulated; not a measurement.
{"formula": "Mg2Si", "space_group": "Fm-3m", "property": "relaxed structure and ground state", "method": {"name": "OFR2", "program": "VASP 6.6.1", "in_general": "The crystal is relaxed with density functional theory in VASP, a plane-wave PAW code, using OFR2, a meta-GGA functional that takes the density's Laplacian in place of the orbitals' kinetic energy, with spin. DFT starts from a learned potential's guess (PET-MAD or PET-OMat) where that lies near the starting structure, and from the starting structure too where the guess goes far. A few collinear magnetic orders are tried wherever a moment survives, and the relaxation keeps the starting symmetry unless such an order lowers it. All this is at 0 K, for perfectly ordered crystals, without zero-point energy, spin–orbit coupling, a Hubbard U or long-range dispersion forces. VASP gives the energies, forces and stresses, and our own optimiser moves the atoms and the cell, with the stress corrected for the finite cutoff. In our tests 14 of 17 magnets with up to four atoms gave a result, for 4 to 38 core-hours each, and most larger ones hadn't after three hours on 16 CPUs. Its stress missed its energy's slope by enough to move the volumes of elemental H, Mn and Fe by 4 to 5%, and its forces on Zr were noisy by up to 0.08 eV/Å. Two elements that it doesn't take here converged in it to energies that seem too low by over 0.1 eV per atom, and a compound could do the same.", "caveats": ["In our tests this functional took one or more elements, which it isn't run on, to energies that seem too low by over 0.1 eV per atom. A compound could do the same."]}, "structure": {"cell": {"a": 6.301}, "sites": [["Mg", "8c", 0.25, 0.25, 0.25], ["Si", "4a", 0, 0, 0]], "relaxed_in": "OFR2", "starting_structure": "a measured one from the Crystallography Open Database", "before_relaxation": {"space_group": "Fm-3m", "cell": {"a": 6.35}, "sites": [["Mg", "8c", 0.25, 0.25, 0.25], ["Si", "4a", 0, 0, 0]]}}, "values": {"volume_Å3_per_atom": 20.85, "density_g_per_cm3": 2.04, "formation_energy_eV_per_atom": -0.174, "band_gap_eV": 0.3, "least_direct_gap_eV": 2.22, "magnetic_order": "none"}, "measured": ["Measured at an unlisted temperature: a = 6.350 Å (Zeitschrift für Metallkunde 66, 605, 1975; COD 1537740). The relaxed volume is 2.3% smaller."], "notes_on_the_results": {"notes": ["Relaxed Mg₂Si: space group Fm-3m, 3 atoms in the primitive cell, 20.85 Å³ per atom, 2.04 g/cm³", "Neighbours: Mg has 4 Si at 2.73 Å and 6 Mg at 3.15 Å. Si has 8 Mg at 2.73 Å [cube].", "Formation energy: −0.174 eV per atom, from hcp Mg (space group P6_3/mmc) and Si (space group Fd-3m).", "Magnetism: no moments survive from a start with parallel spins.", "Band gap (OFR2): 0.30 eV, indirect, from Γ to X. The least direct gap is 2.22 eV, at Γ."]}, "run_times": {"this_calculation": ["VASP, OFR2 single point, 2 runs (3 atoms): 1.7 min (4×4×4 k-mesh, spin-polarised, light settings) and 2.0 min (7×7×7 k-mesh) on 4 vCPUs (AMD EPYC).", "The learned potential PET-OMat, finite-difference Hessian to precondition DFT's relaxation (3 atoms): 11 s on 4 vCPUs (AMD EPYC).", "VASP, OFR2 relaxation (3 atoms, 6×6×6 k-mesh, 3 steps): 7.3 min on 4 vCPUs (AMD EPYC).", "VASP, OFR2 single point with band energies (3 atoms, 7×7×7 k-mesh, bands at 101 k-points): 1.7 min on 4 vCPUs (AMD EPYC).", "Together these used 52 vCPU-minutes."]}}